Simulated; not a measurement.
{"material": "amorphous Ta₀.₇Ca₀.₃O₁.₂₅N₀.₅₃ on monolayer MoS₂", "family": "amorphous insulators on monolayer channels", "design": {"channel": "MoS2", "host": "Ta", "guest": "Ca", "share": 0.3, "nitrogen": 0.3}, "what": "one cell of amorphous Ta₀.₇Ca₀.₃O₁.₂₅N₀.₅₃", "formula": "Ca11Ta26N20O46", "method": "Quenched from the melt with the learned potential PET-MAD, which also gave the vibrations, and relaxed with its cell in r²SCAN (our DFT code). The gap with vibrations is from one snapshot, so its difference from the gap at rest is noisy. A gap is at Γ. It passes over one filled level for every 20 anions, and up to as many empty ones that are spread over fewer than ten atoms. The optical permittivity is from r²SCAN in VASP.", "check_against_measurements": {"summary": "This method failed its check, against 20 barriers for holes by photoemission on MoS₂ and WS₂ of one or more layers. A change of insulator was 1.31 eV off (root mean square), where 0.5 was allowed and predicting no change gives 1.28. The values were 1.0 eV off, and the worst, one each of TiO₂ and ZnO, 2.5 eV. Three changes of channel on silica were 0.95 eV off, against 0.57. Six conduction edges by internal photoemission were from 0.4 eV too low to 1.4 eV too high. These figures are from before hydrogen was tethered to the anions in the melt. The channel's gap, which the barrier for electrons subtracts, is unchecked, as are the density, the permittivity and the bonds.", "properties": {}}, "caveats": ["By our own rule, a cell is partly crystallised if its cations' strongest Bragg peak is over half a perfect crystal's. Glassy ones have 0.15 to 0.4 of it, and some lie between.", "The hybrid's gaps of these glasses can miss those of real films by about 2 eV either way. Silica's is 9.9 eV against a measured 8.9 (Afanas'ev and Stesmans, 2000)."], "quench_ps": 13.8, "partly_crystallised": false, "density_g_cm3": 6.682, "optical_permittivity_zz": 4.258, "gap_ev": {"r2scan": 3.02, "hse06": 3.844, "dielectric_dependent_pbe0": 4.476, "dielectric_dependent_pbe0_with_vibrations": 4.379}, "cations": {"Ca": {"anions_around": 6.182, "median_bond_angstrom": 2.446}, "Ta": {"anions_around": 5.423, "median_bond_angstrom": 1.981}}, "largest_force_left_ev_angstrom": 0.037, "structure_from_learned_potential": {"lattice_angstrom": [[11.592, 0.0, 0.0], [0.0, 11.592, 0.0], [0.0, 0.0, 11.592]], "sites_fractional": [["Ca", 0.4958, 0.4917, 0.3534], ["O", 0.8518, 0.6943, 0.5407], ["Ta", 0.735, 0.008, 0.9651], ["Ta", 0.3043, 0.0938, 0.3991], ["Ta", 0.7874, 0.2456, 0.8587], ["Ta", 0.3894, 0.3925, 0.6919], ["O", 0.3396, 0.4474, 0.0387], ["N", 0.8076, 0.0733, 0.8203], ["N", 0.6716, 0.6224, 0.7285], ["N", 0.089, 0.5048, 0.9209], ["O", 0.3964, 0.2158, 0.9277], ["N", 0.5357, 0.2679, 0.1793], ["Ta", 0.4667, 0.926, 0.0249], ["O", 0.3606, 0.9236, 0.7076], ["Ca", 0.6054, 0.676, 0.1305], ["O", 0.4482, 0.7298, 0.6565], ["N", 0.1205, 0.586, 0.2258], ["Ta", 0.5335, 0.5973, 0.6221], ["O", 0.7259, 0.7529, 0.2601], ["Ta", 0.2169, 0.3149, 0.2811], ["Ca", 0.662, 0.9657, 0.2881], ["Ca", 0.0864, 0.7338, 0.9403], ["O", 0.8624, 0.6215, 0.9147], ["O", 0.6917, 0.8654, 0.4613], ["N", 0.6495, 0.0798, 0.6001], ["O", 0.9462, 0.6663, 0.3372], ["Ta", 0.2599, 0.5163, 0.8845], ["O", 0.1025, 0.4987, 0.4616], ["O", 0.5764, 0.0376, 0.973], ["Ta", 0.9405, 0.9589, 0.1836], ["O", 0.6918, 0.1549, 0.3539], ["Ca", 0.7942, 0.4936, 0.5973], ["O", 0.0413, 0.0923, 0.184], ["Ta", 0.8144, 0.2691, 0.3937], ["Ta", 0.6099, 0.2404, 0.6146], ["Ca", 0.2493, 0.8272, 0.5494], ["O", 0.643, 0.6183, 0.9452], ["O", 0.6443, 0.2389, 0.7742], ["O", 0.3652, 0.2563, 0.367], ["Ca", 0.2718, 0.0667, 0.8352], ["Ca", 0.9653, 0.2742, 0.0927], ["O", 0.9518, 0.5095, 0.7166], ["Ta", 0.8091, 0.7806, 0.3897], ["O", 0.2556, 0.6429, 0.0144], ["N", 0.4453, 0.4938, 0.817], ["Ta", 0.2878, 0.5922, 0.1656], ["O", 0.9049, 0.7832, 0.794], ["O", 0.1172, 0.8314, 0.4003], ["O", 0.8078, 0.2885, 0.2228], ["N", 0.259, 0.2389, 0.143], ["Ta", 0.9452, 0.7865, 0.6379], ["Ta", 0.4414, 0.315, 0.0391], ["O", 0.3251, 0.0044, 0.0341], ["N", 0.2416, 0.3984, 0.7542], ["N", 0.8944, 0.9146, 0.3338], ["O", 0.7658, 0.4123, 0.8124], ["O", 0.2359, 0.0212, 0.5231], ["Ta", 0.7471, 0.7171, 0.8434], ["O", 0.8703, 0.4315, 0.3984], ["O", 0.0944, 0.7379, 0.6268], ["N", 0.9158, 0.9443, 0.5971], ["Ta", 0.5314, 0.2067, 0.3359], ["Ta", 0.3407, 0.7932, 0.8083], ["N", 0.2623, 0.0009, 0.2663], ["N", 0.4561, 0.7999, 0.9284], ["O", 0.6018, 0.6036, 0.482], ["O", 0.763, 0.2955, 0.555], ["O", 0.4427, 0.2402, 0.6453], ["O", 0.3018, 0.4545, 0.28], ["Ta", 0.1988, 0.0893, 0.1118], ["N", 0.5877, 0.3829, 0.9842], ["Ca", 0.1318, 0.5385, 0.6486], ["Ca", 0.0423, 0.0227, 0.449], ["O", 0.7191, 0.8451, 0.9497], ["Ta", 0.7707, 0.9929, 0.6723], ["N", 0.2544, 0.6468, 0.7855], ["Ta", 0.012, 0.5098, 0.3381], ["O", 0.8344, 0.42, 0.036], ["N", 0.7985, 0.9989, 0.113], ["O", 0.3935, 0.501, 0.568], ["Ta", 0.6109, 0.4858, 0.8473], ["O", 0.0599, 0.3663, 0.2496], ["O", 0.9428, 0.2971, 0.8763], ["Ta", 0.701, 0.3717, 0.1205], ["O", 0.4011, 0.8238, 0.4279], ["O", 0.6565, 0.4924, 0.2088], ["O", 0.1339, 0.1117, 0.9707], ["N", 0.5062, 0.8738, 0.1758], ["O", 0.7001, 0.8589, 0.7213], ["O", 0.4432, 0.6129, 0.2091], ["N", 0.2637, 0.7559, 0.2207], ["Ca", 0.5224, 0.9048, 0.5699], ["O", 0.5889, 0.4276, 0.6654], ["N", 0.0299, 0.8325, 0.1269], ["Ta", 0.9373, 0.4761, 0.8756], ["O", 0.5656, 0.3175, 0.4525], ["O", 0.2127, 0.8698, 0.8703], ["N", 0.4713, 0.0542, 0.3758], ["Ta", 0.3705, 0.8681, 0.2781], ["O", 0.7537, 0.1972, 0.0055], ["O", 0.9329, 0.1781, 0.4171], ["Ta", 0.0951, 0.7515, 0.262], ["O", 0.1646, 0.194, 0.383]]}, "structure_after_r2scan": {"lattice_angstrom": [[11.314, 0.013, 0.345], [0.013, 11.562, -0.241], [0.345, -0.241, 11.72]], "sites_fractional": [["Ca", 0.5065, 0.4932, 0.3425], ["O", 0.8535, 0.6924, 0.5461], ["Ta", 0.7353, 0.0261, 0.9733], ["Ta", 0.3051, 0.1045, 0.4024], ["Ta", 0.7757, 0.267, 0.8686], ["Ta", 0.3854, 0.3815, 0.6921], ["O", 0.3327, 0.4363, 0.0403], ["N", 0.802, 0.0779, 0.8242], ["N", 0.6553, 0.6277, 0.7322], ["N", 0.0733, 0.4995, 0.9353], ["O", 0.3909, 0.2136, 0.9198], ["N", 0.5453, 0.2718, 0.1735], ["Ta", 0.4856, 0.9123, 0.0149], ["O", 0.3457, 0.9252, 0.7052], ["Ca", 0.6252, 0.6763, 0.1362], ["O", 0.4308, 0.7254, 0.6497], ["N", 0.1244, 0.5869, 0.2255], ["Ta", 0.5263, 0.5924, 0.6229], ["O", 0.7267, 0.7476, 0.2782], ["Ta", 0.229, 0.3219, 0.2876], ["Ca", 0.6633, 0.9516, 0.292], ["Ca", 0.0814, 0.7287, 0.9525], ["O", 0.8439, 0.627, 0.9151], ["O", 0.6904, 0.8657, 0.4767], ["N", 0.6613, 0.0776, 0.601], ["O", 0.9479, 0.6632, 0.3417], ["Ta", 0.2472, 0.5107, 0.8877], ["O", 0.1082, 0.4866, 0.4519], ["O", 0.5702, 0.055, 0.9871], ["Ta", 0.9474, 0.9587, 0.1869], ["O", 0.7019, 0.1435, 0.3268], ["Ca", 0.8009, 0.4943, 0.6012], ["O", 0.0489, 0.0923, 0.1921], ["Ta", 0.8056, 0.2718, 0.3868], ["Ta", 0.6215, 0.2382, 0.6141], ["Ca", 0.2468, 0.8419, 0.5459], ["O", 0.62, 0.623, 0.9481], ["O", 0.6451, 0.2423, 0.7713], ["O", 0.3787, 0.268, 0.3759], ["Ca", 0.2653, 0.0647, 0.8404], ["Ca", 0.9854, 0.2709, 0.0798], ["O", 0.961, 0.5276, 0.7149], ["Ta", 0.8126, 0.7809, 0.4014], ["O", 0.2606, 0.6365, 0.0169], ["N", 0.4322, 0.4824, 0.8231], ["Ta", 0.2956, 0.5932, 0.1643], ["O", 0.8848, 0.7889, 0.7972], ["O", 0.1143, 0.8347, 0.4081], ["O", 0.8168, 0.3014, 0.2157], ["N", 0.2884, 0.2327, 0.155], ["Ta", 0.9478, 0.7801, 0.6448], ["Ta", 0.4353, 0.3063, 0.0354], ["O", 0.3357, 0.9951, 0.0355], ["N", 0.2321, 0.3876, 0.7555], ["N", 0.8956, 0.9133, 0.3352], ["O", 0.7583, 0.4258, 0.8006], ["O", 0.2334, 0.0349, 0.526], ["Ta", 0.7227, 0.728, 0.8472], ["O", 0.8666, 0.4346, 0.3962], ["O", 0.1043, 0.7372, 0.6317], ["N", 0.9209, 0.9349, 0.6029], ["Ta", 0.5411, 0.2051, 0.3245], ["Ta", 0.3247, 0.7914, 0.801], ["N", 0.2577, 0.006, 0.2745], ["N", 0.4447, 0.7998, 0.9056], ["O", 0.6023, 0.5971, 0.4841], ["O", 0.775, 0.2963, 0.5567], ["O", 0.4475, 0.2331, 0.6288], ["O", 0.3127, 0.4611, 0.2829], ["Ta", 0.2143, 0.0868, 0.1195], ["N", 0.5945, 0.3723, 0.9753], ["Ca", 0.1512, 0.5378, 0.6365], ["Ca", 0.0347, 0.0279, 0.4509], ["O", 0.6727, 0.8553, 0.9589], ["Ta", 0.77, 0.9903, 0.6822], ["N", 0.2389, 0.6395, 0.7966], ["Ta", 0.0154, 0.5043, 0.3355], ["O", 0.8306, 0.3938, 0.0041], ["N", 0.811, 0.9794, 0.1039], ["O", 0.3816, 0.4958, 0.5791], ["Ta", 0.5986, 0.489, 0.8506], ["O", 0.0722, 0.3638, 0.2411], ["O", 0.9334, 0.2993, 0.8317], ["Ta", 0.6974, 0.3601, 0.1199], ["O", 0.4083, 0.8335, 0.4224], ["O", 0.6669, 0.4941, 0.2011], ["O", 0.1393, 0.1302, 0.991], ["N", 0.5097, 0.8647, 0.1669], ["O", 0.6817, 0.8637, 0.7302], ["O", 0.4548, 0.6091, 0.2013], ["N", 0.268, 0.7565, 0.2257], ["Ca", 0.5203, 0.905, 0.5819], ["O", 0.5828, 0.427, 0.6629], ["N", 0.0439, 0.8314, 0.1328], ["Ta", 0.9281, 0.4838, 0.8675], ["O", 0.6012, 0.3127, 0.4372], ["O", 0.1966, 0.8711, 0.8766], ["N", 0.4738, 0.0561, 0.3618], ["Ta", 0.3735, 0.874, 0.2773], ["O", 0.7568, 0.1921, 0.0167], ["O", 0.9273, 0.1808, 0.403], ["Ta", 0.093, 0.754, 0.2688], ["O", 0.1693, 0.2113, 0.3937]]}, "run_times": ["r²SCAN and HSE06 on the channel in our DFT code, 2 runs (3 to 12 atoms): 8 to 30 s each on 16 vCPUs (AMD EPYC, Intel Xeon).", "melt, quench and vibrations of the glass with PET-MAD, 6 runs (103 atoms): 1,207 to 2,504 s each on 4 vCPUs (AMD EPYC, Intel Xeon).", "r²SCAN relaxation of the glass in our DFT code, 6 runs (103 atoms): 112 to 318 s each on 16 vCPUs (AMD EPYC, Intel Xeon).", "levels of the glass in our DFT code, once with HSE06 and twice with dielectric-dependent PBE0, 6 runs (103 atoms): 246 to 1,634 s each on 16 vCPUs (AMD EPYC, Intel Xeon).", "melt and quench of the film with PET-MAD, 16 runs (123 atoms): 855 to 2,671 s each on 4 vCPUs (AMD EPYC, Intel Xeon).", "relaxation of the sheet on the film with PET-MAD and D3, 16 runs (159 atoms): 214 to 642 s each on 4 vCPUs (AMD EPYC, Intel Xeon).", "r²SCAN+rVV10 relaxation of the stack in our DFT code, 16 runs (159 atoms): 57 to 133 s each on 16 vCPUs (AMD EPYC, Intel Xeon)."]}